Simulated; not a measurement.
{"material": "amorphous Ti₀.₆Ca₀.₄O₁.₆ on 4H-SiC", "family": "amorphous insulators on GaN and silicon carbide", "design": {"channel": "4H-SiC", "host": "Ti", "guest": "Ca", "share": 0.4, "nitrogen": 0}, "what": "one periodic stack of amorphous Ti₀.₆Ca₀.₄O₁.₆ and 4H-SiC(0001), with two interfaces", "formula": "Ca15Ti23C120H24O73Si120", "method": "Quenched from the melt with the learned potential PET-MAD, and partly relaxed in r²SCAN with the channel's inner planes held. The barriers use this stack's line-up, HSE06 edges for the channel, and dielectric-dependent PBE0 edges for the vibrating glass. The channel is two mirrored halves, whose backs are capped with hydrogen and face each other across a gap.", "check_against_measurements": {"summary": "Barriers for holes were compared with 18 photoemission values from three groups, mostly of simple oxides on GaN. A change of insulator within one group's values was 0.63 eV off, against 1.03 eV for predicting no change, but among the metal oxides alone it was hardly better than predicting no change. Barriers for electrons failed the same check (1.6 eV off, no better than no change), and oxynitrides, the interface's own dipole and the other properties are unchecked.", "properties": {"barrier for holes": {"bar": "missed, with an error in a change of 0.63 eV, where 0.5 was allowed and predicting no change gives 1.03", "least_change_taken_as_resolved": "0.65 eV"}}, "failed": {"barrier for electrons": "an error in a change of 1.63 eV, against a bar of 0.50 and 1.60 for predicting no change"}}, "known_limit": "Against 12 measured cases on GaN and SiC, ten of this method's conduction edges were within about 0.8 eV, as often high as low. MgO's was about 3 eV too low, and that of an oxide of Al and Ti 1.5 eV too high. So a change in the barrier for electrons between insulators was no better than predicting none.", "caveats": ["By our own rule, a cell is partly crystallised if its cations' strongest Bragg peak is over half a perfect crystal's. Glassy ones have 0.15 to 0.4 of it, and some lie between.", "The hybrid's gaps of these glasses can miss those of real films by about 2 eV either way. Silica's is 9.9 eV against a measured 8.9 (Afanas'ev and Stesmans, 2000), and MgO's barriers on GaN are 2.3 eV for holes and 0.1 for electrons, against a measured 1.2 and 2.8 (Supardan and colleagues, 2019)."], "quench_ps": 13.8, "partly_crystallised": false, "strongest_bragg_peak_of_the_cations": 0.223, "barriers_ev": {"electrons": -0.413, "holes": 2.764}, "r2scan_gap_at_one_k_point_ev": 1.624, "largest_force_left_ev_angstrom": 0.034, "structure_from_learned_potential": {"lattice_angstrom": [[9.228, 5.328, 0.0], [-9.228, 5.328, 0.0], [0.0, 0.0, 45.5]], "sites_fractional": [["Si", 0.9991, 0.5, 0.602], ["Si", 0.1645, 0.8326, 0.604], ["Si", 0.995, 0.9953, 0.6051], ["Si", 0.16, 0.3312, 0.6031], ["Si", 0.333, 0.668, 0.6021], ["Si", 0.3318, 0.166, 0.605], ["Si", 0.4966, 0.4972, 0.6008], ["Si", 0.661, 0.8243, 0.6015], ["Si", 0.5014, 0.0005, 0.6031], ["Si", 0.668, 0.3345, 0.6032], ["Si", 0.8311, 0.6642, 0.6018], ["Si", 0.8286, 0.1666, 0.6012], ["C", 0.165, 0.6668, 0.5889], ["C", 0.3319, 0.9995, 0.5899], ["C", 0.1627, 0.1648, 0.5907], ["C", 0.3279, 0.4966, 0.5889], ["C", 0.4995, 0.833, 0.5881], ["C", 0.4977, 0.3307, 0.589], ["C", 0.6649, 0.662, 0.5873], ["C", 0.83, 0.9974, 0.5898], ["C", 0.6648, 0.1669, 0.588], ["C", 0.8341, 0.5007, 0.5885], ["C", 0.9979, 0.8323, 0.5894], ["C", 0.9974, 0.3323, 0.5882], ["Si", 0.1663, 0.6671, 0.5473], ["Si", 0.3331, 0.0001, 0.5479], ["Si", 0.166, 0.1662, 0.548], ["Si", 0.3318, 0.4989, 0.5471], ["Si", 0.4999, 0.8336, 0.547], ["Si", 0.4993, 0.3322, 0.5474], ["Si", 0.6666, 0.6658, 0.5464], ["Si", 0.8329, 0.9995, 0.5475], ["Si", 0.666, 0.1665, 0.5469], ["Si", 0.8335, 0.5003, 0.547], ["Si", 0.9999, 0.8335, 0.5475], ["Si", 0.9998, 0.3333, 0.5468], ["C", 0.1667, 0.5, 0.5332], ["C", 0.3333, 0.8333, 0.5332], ["C", 0.1667, 1.0, 0.5332], ["C", 0.3333, 0.3333, 0.5332], ["C", 0.5, 0.6667, 0.5332], ["C", 0.5, 0.1667, 0.5332], ["C", 0.6667, 0.5, 0.5332], ["C", 0.8333, 0.8333, 0.5332], ["C", 0.6667, 1.0, 0.5332], ["C", 0.8333, 0.3333, 0.5332], ["C", 0.0, 0.6667, 0.5332], ["C", 0.0, 0.1667, 0.5332], ["Si", 0.1667, 0.5, 0.4916], ["Si", 0.3333, 0.8333, 0.4916], ["Si", 0.1667, 1.0, 0.4916], ["Si", 0.3333, 0.3333, 0.4916], ["Si", 0.5, 0.6667, 0.4916], ["Si", 0.5, 0.1667, 0.4916], ["Si", 0.6667, 0.5, 0.4916], ["Si", 0.8333, 0.8333, 0.4916], ["Si", 0.6667, 1.0, 0.4916], ["Si", 0.8333, 0.3333, 0.4916], ["Si", 0.0, 0.6667, 0.4916], ["Si", 0.0, 0.1667, 0.4916], ["C", 0.1667, 0.6667, 0.4777], ["C", 0.3333, 0.0, 0.4777], ["C", 0.1667, 0.1667, 0.4777], ["C", 0.3333, 0.5, 0.4777], ["C", 0.5, 0.8333, 0.4777], ["C", 0.5, 0.3333, 0.4777], ["C", 0.6667, 0.6667, 0.4777], ["C", 0.8333, 0.0, 0.4777], ["C", 0.6667, 0.1667, 0.4777], ["C", 0.8333, 0.5, 0.4777], ["C", 0.0, 0.8333, 0.4777], ["C", 0.0, 0.3333, 0.4777], ["Si", 0.1667, 0.6667, 0.4363], ["Si", 0.3333, 0.0, 0.4363], ["Si", 0.1667, 0.1667, 0.4363], ["Si", 0.3333, 0.5, 0.4363], ["Si", 0.5, 0.8333, 0.4363], ["Si", 0.5, 0.3333, 0.4363], ["Si", 0.6667, 0.6667, 0.4363], ["Si", 0.8333, 0.0, 0.4363], ["Si", 0.6667, 0.1667, 0.4363], ["Si", 0.8333, 0.5, 0.4363], ["Si", 0.0, 0.8333, 0.4363], ["Si", 0.0, 0.3333, 0.4363], ["C", 1.0, 0.5, 0.4226], ["C", 0.1667, 0.8333, 0.4226], ["C", 0.0, 0.0, 0.4226], ["C", 0.1667, 0.3333, 0.4226], ["C", 0.3333, 0.6667, 0.4226], ["C", 0.3333, 0.1667, 0.4226], ["C", 0.5, 0.5, 0.4226], ["C", 0.6667, 0.8333, 0.4226], ["C", 0.5, 1.0, 0.4226], ["C", 0.6667, 0.3333, 0.4226], ["C", 0.8333, 0.6667, 0.4226], ["C", 0.8333, 0.1667, 0.4226], ["Si", 1.0, 0.5, 0.3809], ["Si", 0.1667, 0.8333, 0.3809], ["Si", 0.0, 0.0, 0.3809], ["Si", 0.1667, 0.3333, 0.3809], ["Si", 0.3333, 0.6667, 0.3809], ["Si", 0.3333, 0.1667, 0.3809], ["Si", 0.5, 0.5, 0.3809], ["Si", 0.6667, 0.8333, 0.3809], ["Si", 0.5, 1.0, 0.3809], ["Si", 0.6667, 0.3333, 0.3809], ["Si", 0.8333, 0.6667, 0.3809], ["Si", 0.8333, 0.1667, 0.3809], ["C", 0.1667, 0.6667, 0.3671], ["C", 0.3333, 0.0, 0.3671], ["C", 0.1667, 0.1667, 0.3671], ["C", 0.3333, 0.5, 0.3671], ["C", 0.5, 0.8333, 0.3671], ["C", 0.5, 0.3333, 0.3671], ["C", 0.6667, 0.6667, 0.3671], ["C", 0.8333, 0.0, 0.3671], ["C", 0.6667, 0.1667, 0.3671], ["C", 0.8333, 0.5, 0.3671], ["C", 0.0, 0.8333, 0.3671], ["C", 0.0, 0.3333, 0.3671], ["H", 0.1667, 0.6667, 0.3436], ["H", 0.3333, 0.0, 0.3436], ["H", 0.1667, 0.1667, 0.3436], ["H", 0.3333, 0.5, 0.3436], ["H", 0.5, 0.8333, 0.3436], ["H", 0.5, 0.3333, 0.3436], ["H", 0.6667, 0.6667, 0.3436], ["H", 0.8333, 0.0, 0.3436], ["H", 0.6667, 0.1667, 0.3436], ["H", 0.8333, 0.5, 0.3436], ["H", 0.0, 0.8333, 0.3436], ["H", 0.0, 0.3333, 0.3436], ["Si", 0.0039, 0.5041, 0.0009], ["Si", 0.1668, 0.8343, 0.0], ["Si", 0.0028, 0.0012, 0.9997], ["Si", 0.1668, 0.337, 0.9991], ["Si", 0.3356, 0.671, 0.001], ["Si", 0.3311, 0.1689, 0.9979], ["Si", 0.5023, 0.5048, 0.9995], ["Si", 0.6654, 0.8352, 0.9998], ["Si", 0.5022, 0.0034, 0.0006], ["Si", 0.6661, 0.3333, 0.0002], ["Si", 0.8318, 0.6701, 0.0001], ["Si", 0.8349, 0.1711, 0.0005], ["C", 0.1692, 0.6706, 0.0148], ["C", 0.3337, 0.0023, 0.013], ["C", 0.1665, 0.1686, 0.0136], ["C", 0.3354, 0.5035, 0.0135], ["C", 0.5017, 0.8371, 0.0144], ["C", 0.4995, 0.3354, 0.0128], ["C", 0.6673, 0.6702, 0.0143], ["C", 0.8346, 0.002, 0.0127], ["C", 0.6675, 0.1685, 0.0146], ["C", 0.8334, 0.5026, 0.013], ["C", 0.0006, 0.8339, 0.014], ["C", 0.0, 0.3359, 0.0142], ["Si", 0.1673, 0.6675, 0.0557], ["Si", 0.3332, 0.0005, 0.0548], ["Si", 0.1668, 0.167, 0.0548], ["Si", 0.3337, 0.5004, 0.055], ["Si", 0.5004, 0.8339, 0.0555], ["Si", 0.4994, 0.3335, 0.0547], ["Si", 0.6667, 0.6673, 0.0554], ["Si", 0.8337, 0.0004, 0.0549], ["Si", 0.6667, 0.1669, 0.0556], ["Si", 0.8332, 0.5004, 0.055], ["Si", 0.0003, 0.8335, 0.0553], ["Si", 0.0, 0.3335, 0.0553], ["C", 0.1667, 0.5, 0.0691], ["C", 0.3333, 0.8333, 0.0691], ["C", 0.1667, 1.0, 0.0691], ["C", 0.3333, 0.3333, 0.0691], ["C", 0.5, 0.6667, 0.0691], ["C", 0.5, 0.1667, 0.0691], ["C", 0.6667, 0.5, 0.0691], ["C", 0.8333, 0.8333, 0.0691], ["C", 0.6667, 1.0, 0.0691], ["C", 0.8333, 0.3333, 0.0691], ["C", 0.0, 0.6667, 0.0691], ["C", 0.0, 0.1667, 0.0691], ["Si", 0.1667, 0.5, 0.1107], ["Si", 0.3333, 0.8333, 0.1107], ["Si", 0.1667, 1.0, 0.1107], ["Si", 0.3333, 0.3333, 0.1107], ["Si", 0.5, 0.6667, 0.1107], ["Si", 0.5, 0.1667, 0.1107], ["Si", 0.6667, 0.5, 0.1107], ["Si", 0.8333, 0.8333, 0.1107], ["Si", 0.6667, 1.0, 0.1107], ["Si", 0.8333, 0.3333, 0.1107], ["Si", 0.0, 0.6667, 0.1107], ["Si", 0.0, 0.1667, 0.1107], ["C", 0.1667, 0.6667, 0.1245], ["C", 0.3333, 0.0, 0.1245], ["C", 0.1667, 0.1667, 0.1245], ["C", 0.3333, 0.5, 0.1245], ["C", 0.5, 0.8333, 0.1245], ["C", 0.5, 0.3333, 0.1245], ["C", 0.6667, 0.6667, 0.1245], ["C", 0.8333, 0.0, 0.1245], ["C", 0.6667, 0.1667, 0.1245], ["C", 0.8333, 0.5, 0.1245], ["C", 0.0, 0.8333, 0.1245], ["C", 0.0, 0.3333, 0.1245], ["Si", 0.1667, 0.6667, 0.166], ["Si", 0.3333, 0.0, 0.166], ["Si", 0.1667, 0.1667, 0.166], ["Si", 0.3333, 0.5, 0.166], ["Si", 0.5, 0.8333, 0.166], ["Si", 0.5, 0.3333, 0.166], ["Si", 0.6667, 0.6667, 0.166], ["Si", 0.8333, 0.0, 0.166], ["Si", 0.6667, 0.1667, 0.166], ["Si", 0.8333, 0.5, 0.166], ["Si", 0.0, 0.8333, 0.166], ["Si", 0.0, 0.3333, 0.166], ["C", 1.0, 0.5, 0.1797], ["C", 0.1667, 0.8333, 0.1797], ["C", 0.0, 0.0, 0.1797], ["C", 0.1667, 0.3333, 0.1797], ["C", 0.3333, 0.6667, 0.1797], ["C", 0.3333, 0.1667, 0.1797], ["C", 0.5, 0.5, 0.1797], ["C", 0.6667, 0.8333, 0.1797], ["C", 0.5, 1.0, 0.1797], ["C", 0.6667, 0.3333, 0.1797], ["C", 0.8333, 0.6667, 0.1797], ["C", 0.8333, 0.1667, 0.1797], ["Si", 1.0, 0.5, 0.2213], ["Si", 0.1667, 0.8333, 0.2213], ["Si", 0.0, 0.0, 0.2213], ["Si", 0.1667, 0.3333, 0.2213], ["Si", 0.3333, 0.6667, 0.2213], ["Si", 0.3333, 0.1667, 0.2213], ["Si", 0.5, 0.5, 0.2213], ["Si", 0.6667, 0.8333, 0.2213], ["Si", 0.5, 1.0, 0.2213], ["Si", 0.6667, 0.3333, 0.2213], ["Si", 0.8333, 0.6667, 0.2213], ["Si", 0.8333, 0.1667, 0.2213], ["C", 0.1667, 0.6667, 0.2352], ["C", 0.3333, 0.0, 0.2352], ["C", 0.1667, 0.1667, 0.2352], ["C", 0.3333, 0.5, 0.2352], ["C", 0.5, 0.8333, 0.2352], ["C", 0.5, 0.3333, 0.2352], ["C", 0.6667, 0.6667, 0.2352], ["C", 0.8333, 0.0, 0.2352], ["C", 0.6667, 0.1667, 0.2352], ["C", 0.8333, 0.5, 0.2352], ["C", 0.0, 0.8333, 0.2352], ["C", 0.0, 0.3333, 0.2352], ["H", 0.1667, 0.6667, 0.2587], ["H", 0.3333, 0.0, 0.2587], ["H", 0.1667, 0.1667, 0.2587], ["H", 0.3333, 0.5, 0.2587], ["H", 0.5, 0.8333, 0.2587], ["H", 0.5, 0.3333, 0.2587], ["H", 0.6667, 0.6667, 0.2587], ["H", 0.8333, 0.0, 0.2587], ["H", 0.6667, 0.1667, 0.2587], ["H", 0.8333, 0.5, 0.2587], ["H", 0.0, 0.8333, 0.2587], ["H", 0.0, 0.3333, 0.2587], ["O", 0.3375, 0.6731, 0.6373], ["Ti", 0.95, 0.9418, 0.8824], ["O", 0.8322, 0.1795, 0.638], ["Ti", 0.9173, 0.1997, 0.7255], ["O", 0.7823, 0.5542, 0.7324], ["Ca", 0.7138, 0.9749, 0.6677], ["O", 0.1089, 0.9727, 0.9109], ["O", 0.7305, 0.4943, 0.8045], ["O", 0.6684, 0.3179, 0.9644], ["O", 0.5391, 0.7164, 0.9151], ["O", 0.586, 0.4685, 0.6857], ["O", 0.6994, 0.7573, 0.6907], ["Ti", 0.4051, 0.9181, 0.8269], ["O", 0.6083, 0.3102, 0.8559], ["O", 0.3306, 0.1706, 0.6409], ["O", 0.043, 0.147, 0.8759], ["Ti", 0.2059, 0.3114, 0.8598], ["Ti", 0.6609, 0.6344, 0.66], ["O", 0.9837, 0.5262, 0.8589], ["O", 0.3176, 0.7419, 0.7988], ["O", 0.3389, 0.6913, 0.9649], ["Ti", 0.2905, 0.3779, 0.7409], ["O", 0.2777, 0.3473, 0.7035], ["O", 0.1243, 0.5105, 0.9114], ["O", 0.5338, 0.2255, 0.7236], ["Ti", 0.5282, 0.393, 0.8834], ["O", 0.7547, 0.1615, 0.8522], ["O", 0.9637, 0.3906, 0.6995], ["Ca", 0.1769, 0.2103, 0.932], ["O", 0.6453, 0.5248, 0.9097], ["O", 0.0852, 0.3401, 0.7441], ["O", 0.4947, 0.4749, 0.7483], ["O", 0.6799, 0.3423, 0.6379], ["Ti", 0.2106, 0.0182, 0.7441], ["Ca", 0.4948, 0.3323, 0.8108], ["O", 0.8257, 0.6849, 0.9639], ["O", 0.1572, 0.8261, 0.9632], ["O", 0.5249, 0.5274, 0.9638], ["Ti", 0.9717, 0.3302, 0.6601], ["O", 0.1253, 0.6691, 0.7452], ["Ca", 0.6237, 0.7303, 0.7401], ["Ti", 0.9917, 0.8345, 0.9385], ["O", 0.8215, 0.662, 0.6391], ["O", 0.8398, 0.8135, 0.9155], ["O", 0.5253, 0.8746, 0.7508], ["O", 0.9966, 0.4832, 0.6385], ["Ti", 0.3305, 0.7592, 0.7598], ["O", 0.2298, 0.4976, 0.8477], ["Ti", 0.606, 0.426, 0.7234], ["Ti", 0.7039, 0.2013, 0.9406], ["Ti", 0.9613, 0.5005, 0.8982], ["O", 0.7707, 0.7722, 0.7817], ["O", 0.4568, 0.9965, 0.8654], ["Ti", 0.1278, 0.529, 0.7231], ["O", 0.0234, 0.5263, 0.8022], ["O", 0.3384, 0.8067, 0.9187], ["O", 0.7563, 0.8835, 0.8661], ["Ca", 0.5234, 0.202, 0.6678], ["O", 0.9359, 0.1497, 0.688], ["O", 0.0705, 0.9208, 0.7752], ["O", 0.0074, 0.9857, 0.9638], ["O", 0.1399, 0.3319, 0.6414], ["Ca", 0.7545, 0.6788, 0.8311], ["O", 0.8958, 0.0426, 0.8108], ["O", 0.013, 0.6704, 0.9187], ["O", 0.4976, 0.5097, 0.6369], ["O", 0.4087, 0.068, 0.81], ["O", 0.8254, 0.1765, 0.9641], ["Ti", 0.6039, 0.1581, 0.8794], ["O", 0.9789, 0.8557, 0.8529], ["Ca", 0.153, 0.1522, 0.6715], ["O", 0.2622, 0.2019, 0.7568], ["O", 0.8872, 0.0221, 0.7432], ["Ca", 0.4716, 0.6815, 0.8675], ["Ca", 0.1705, 0.9972, 0.8238], ["O", 0.24, 0.6254, 0.6938], ["Ti", 0.1702, 0.6518, 0.94], ["O", 0.2652, 0.2403, 0.832], ["Ca", 0.9141, 0.6297, 0.7717], ["Ti", 0.7501, 0.0011, 0.8384], ["Ti", 0.55, 0.0566, 0.7318], ["Ca", 0.3338, 0.513, 0.667], ["O", 0.8022, 0.32, 0.9082], ["O", 0.0287, 0.5243, 0.9657], ["O", 0.9892, 0.9848, 0.641], ["Ti", 0.1465, 0.6055, 0.8303], ["O", 0.538, 0.9991, 0.6955], ["O", 0.6551, 0.7967, 0.637], ["O", 0.3308, 0.3434, 0.8907], ["O", 0.6192, 0.033, 0.9147], ["O", 0.1452, 0.9826, 0.7073], ["O", 0.5142, 0.0087, 0.9641], ["Ca", 0.3399, 0.0188, 0.9292], ["Ti", 0.9095, 0.9534, 0.7773], ["O", 0.5134, 0.0047, 0.6388], ["O", 0.3428, 0.955, 0.7482], ["Ti", 0.5102, 0.8511, 0.9357], ["O", 0.3149, 0.5814, 0.7466], ["O", 0.3222, 0.163, 0.9626], ["Ti", 0.6528, 0.6569, 0.9368], ["O", 0.5128, 0.2193, 0.9062], ["O", 0.746, 0.1698, 0.7401], ["O", 0.2143, 0.8026, 0.84], ["O", 0.5428, 0.5218, 0.8532], ["Ca", 0.3346, 0.8323, 0.6667], ["O", 0.5629, 0.8757, 0.8284], ["Ca", 0.995, 0.8139, 0.6708], ["O", 0.1647, 0.3427, 0.9646], ["O", 0.6486, 0.826, 0.9637], ["O", 0.1578, 0.8271, 0.64], ["Ca", 0.8154, 0.3696, 0.8261]]}, "structure_after_r2scan": {"lattice_angstrom": [[9.228, 5.328, 0.0], [-9.228, 5.328, 0.0], [0.0, 0.0, 45.5]], "sites_fractional": [["Si", 0.9996, 0.4992, 0.6017], ["Si", 0.1654, 0.8316, 0.6039], ["Si", 0.9958, 0.9952, 0.6046], ["Si", 0.1617, 0.3306, 0.6026], ["Si", 0.3327, 0.6641, 0.602], ["Si", 0.3325, 0.1655, 0.6044], ["Si", 0.4993, 0.4967, 0.6008], ["Si", 0.6603, 0.8243, 0.601], ["Si", 0.5003, 0.9978, 0.6021], ["Si", 0.6672, 0.3337, 0.6034], ["Si", 0.8318, 0.6634, 0.6013], ["Si", 0.8294, 0.1671, 0.6011], ["C", 0.1658, 0.6657, 0.5889], ["C", 0.3318, 0.9986, 0.5895], ["C", 0.1633, 0.1639, 0.5904], ["C", 0.33, 0.4953, 0.5888], ["C", 0.4983, 0.8304, 0.5879], ["C", 0.4984, 0.3302, 0.5887], ["C", 0.6661, 0.6629, 0.5872], ["C", 0.8298, 0.9972, 0.5899], ["C", 0.665, 0.1662, 0.5881], ["C", 0.8338, 0.4992, 0.5886], ["C", 0.9986, 0.8318, 0.5894], ["C", 0.9984, 0.3319, 0.5881], ["Si", 0.1664, 0.6669, 0.5473], ["Si", 0.3329, 0.9999, 0.5477], ["Si", 0.1662, 0.1661, 0.5478], ["Si", 0.3322, 0.4985, 0.547], ["Si", 0.4996, 0.8329, 0.5468], ["Si", 0.4995, 0.3321, 0.5473], ["Si", 0.6667, 0.6659, 0.5463], ["Si", 0.8327, 0.9994, 0.5474], ["Si", 0.6661, 0.1666, 0.547], ["Si", 0.8334, 0.4999, 0.547], ["Si", 0.0001, 0.8333, 0.5475], ["Si", 1.0, 0.3332, 0.5467], ["C", 0.1667, 0.5, 0.5332], ["C", 0.3333, 0.8333, 0.5332], ["C", 0.1667, 1.0, 0.5332], ["C", 0.3333, 0.3333, 0.5332], ["C", 0.5, 0.6667, 0.5332], ["C", 0.5, 0.1667, 0.5332], ["C", 0.6667, 0.5, 0.5332], ["C", 0.8333, 0.8333, 0.5332], ["C", 0.6667, 1.0, 0.5332], ["C", 0.8333, 0.3333, 0.5332], ["C", 0.0, 0.6667, 0.5332], ["C", 0.0, 0.1667, 0.5332], ["Si", 0.1667, 0.5, 0.4916], ["Si", 0.3333, 0.8333, 0.4916], ["Si", 0.1667, 1.0, 0.4916], ["Si", 0.3333, 0.3333, 0.4916], ["Si", 0.5, 0.6667, 0.4916], ["Si", 0.5, 0.1667, 0.4916], ["Si", 0.6667, 0.5, 0.4916], ["Si", 0.8333, 0.8333, 0.4916], ["Si", 0.6667, 1.0, 0.4916], ["Si", 0.8333, 0.3333, 0.4916], ["Si", 0.0, 0.6667, 0.4916], ["Si", 0.0, 0.1667, 0.4916], ["C", 0.1667, 0.6667, 0.4777], ["C", 0.3333, 0.0, 0.4777], ["C", 0.1667, 0.1667, 0.4777], ["C", 0.3333, 0.5, 0.4777], ["C", 0.5, 0.8333, 0.4777], ["C", 0.5, 0.3333, 0.4777], ["C", 0.6667, 0.6667, 0.4777], ["C", 0.8333, 0.0, 0.4777], ["C", 0.6667, 0.1667, 0.4777], ["C", 0.8333, 0.5, 0.4777], ["C", 0.0, 0.8333, 0.4777], ["C", 0.0, 0.3333, 0.4777], ["Si", 0.1667, 0.6667, 0.4363], ["Si", 0.3333, 0.0, 0.4363], ["Si", 0.1667, 0.1667, 0.4363], ["Si", 0.3333, 0.5, 0.4363], ["Si", 0.5, 0.8333, 0.4363], ["Si", 0.5, 0.3333, 0.4363], ["Si", 0.6667, 0.6667, 0.4363], ["Si", 0.8333, 0.0, 0.4363], ["Si", 0.6667, 0.1667, 0.4363], ["Si", 0.8333, 0.5, 0.4363], ["Si", 0.0, 0.8333, 0.4363], ["Si", 0.0, 0.3333, 0.4363], ["C", 1.0, 0.5, 0.4226], ["C", 0.1667, 0.8333, 0.4226], ["C", 0.0, 0.0, 0.4226], ["C", 0.1667, 0.3333, 0.4226], ["C", 0.3333, 0.6667, 0.4226], ["C", 0.3333, 0.1667, 0.4226], ["C", 0.5, 0.5, 0.4226], ["C", 0.6667, 0.8333, 0.4226], ["C", 0.5, 1.0, 0.4226], ["C", 0.6667, 0.3333, 0.4226], ["C", 0.8333, 0.6667, 0.4226], ["C", 0.8333, 0.1667, 0.4226], ["Si", 1.0, 0.5, 0.3809], ["Si", 0.1667, 0.8333, 0.3809], ["Si", 0.0, 0.0, 0.3809], ["Si", 0.1667, 0.3333, 0.3809], ["Si", 0.3333, 0.6667, 0.3809], ["Si", 0.3333, 0.1667, 0.3809], ["Si", 0.5, 0.5, 0.3809], ["Si", 0.6667, 0.8333, 0.3809], ["Si", 0.5, 1.0, 0.3809], ["Si", 0.6667, 0.3333, 0.3809], ["Si", 0.8333, 0.6667, 0.3809], ["Si", 0.8333, 0.1667, 0.3809], ["C", 0.1667, 0.6667, 0.3671], ["C", 0.3333, 0.0, 0.3671], ["C", 0.1667, 0.1667, 0.3671], ["C", 0.3333, 0.5, 0.3671], ["C", 0.5, 0.8333, 0.3671], ["C", 0.5, 0.3333, 0.3671], ["C", 0.6667, 0.6667, 0.3671], ["C", 0.8333, 0.0, 0.3671], ["C", 0.6667, 0.1667, 0.3671], ["C", 0.8333, 0.5, 0.3671], ["C", 0.0, 0.8333, 0.3671], ["C", 0.0, 0.3333, 0.3671], ["H", 0.1667, 0.6667, 0.3436], ["H", 0.3333, 0.0, 0.3436], ["H", 0.1667, 0.1667, 0.3436], ["H", 0.3333, 0.5, 0.3436], ["H", 0.5, 0.8333, 0.3436], ["H", 0.5, 0.3333, 0.3436], ["H", 0.6667, 0.6667, 0.3436], ["H", 0.8333, 0.0, 0.3436], ["H", 0.6667, 0.1667, 0.3436], ["H", 0.8333, 0.5, 0.3436], ["H", 0.0, 0.8333, 0.3436], ["H", 0.0, 0.3333, 0.3436], ["Si", 0.0041, 0.5032, 0.0008], ["Si", 0.1669, 0.8334, 0.0], ["Si", 0.0032, 0.001, 0.9997], ["Si", 0.1673, 0.3364, 0.999], ["Si", 0.3358, 0.6702, 0.001], ["Si", 0.332, 0.1685, 0.9979], ["Si", 0.5028, 0.5037, 0.9995], ["Si", 0.6655, 0.8339, 0.9998], ["Si", 0.503, 0.0028, 0.0006], ["Si", 0.6667, 0.3324, 0.9999], ["Si", 0.8318, 0.6693, 0.0001], ["Si", 0.8362, 0.1702, 0.0007], ["C", 0.1692, 0.6698, 0.0145], ["C", 0.3342, 0.0017, 0.0126], ["C", 0.1672, 0.1684, 0.0134], ["C", 0.3358, 0.5028, 0.0132], ["C", 0.5019, 0.8363, 0.0142], ["C", 0.5004, 0.3348, 0.0125], ["C", 0.6674, 0.6693, 0.0141], ["C", 0.8348, 0.001, 0.0126], ["C", 0.6684, 0.168, 0.0144], ["C", 0.8337, 0.502, 0.0126], ["C", 0.0007, 0.8335, 0.0137], ["C", 0.0008, 0.3355, 0.0141], ["Si", 0.1672, 0.6674, 0.0556], ["Si", 0.3332, 0.0002, 0.0548], ["Si", 0.1668, 0.1669, 0.0548], ["Si", 0.3338, 0.5003, 0.055], ["Si", 0.5003, 0.8337, 0.0555], ["Si", 0.4996, 0.3334, 0.0547], ["Si", 0.6666, 0.667, 0.0554], ["Si", 0.8337, 0.0001, 0.0549], ["Si", 0.6669, 0.1668, 0.0556], ["Si", 0.8331, 0.5002, 0.055], ["Si", 0.0002, 0.8333, 0.0553], ["Si", 0.0001, 0.3335, 0.0553], ["C", 0.1667, 0.5, 0.0691], ["C", 0.3333, 0.8333, 0.0691], ["C", 0.1667, 1.0, 0.0691], ["C", 0.3333, 0.3333, 0.0691], ["C", 0.5, 0.6667, 0.0691], ["C", 0.5, 0.1667, 0.0691], ["C", 0.6667, 0.5, 0.0691], ["C", 0.8333, 0.8333, 0.0691], ["C", 0.6667, 1.0, 0.0691], ["C", 0.8333, 0.3333, 0.0691], ["C", 0.0, 0.6667, 0.0691], ["C", 0.0, 0.1667, 0.0691], ["Si", 0.1667, 0.5, 0.1107], ["Si", 0.3333, 0.8333, 0.1107], ["Si", 0.1667, 1.0, 0.1107], ["Si", 0.3333, 0.3333, 0.1107], ["Si", 0.5, 0.6667, 0.1107], ["Si", 0.5, 0.1667, 0.1107], ["Si", 0.6667, 0.5, 0.1107], ["Si", 0.8333, 0.8333, 0.1107], ["Si", 0.6667, 1.0, 0.1107], ["Si", 0.8333, 0.3333, 0.1107], ["Si", 0.0, 0.6667, 0.1107], ["Si", 0.0, 0.1667, 0.1107], ["C", 0.1667, 0.6667, 0.1245], ["C", 0.3333, 0.0, 0.1245], ["C", 0.1667, 0.1667, 0.1245], ["C", 0.3333, 0.5, 0.1245], ["C", 0.5, 0.8333, 0.1245], ["C", 0.5, 0.3333, 0.1245], ["C", 0.6667, 0.6667, 0.1245], ["C", 0.8333, 0.0, 0.1245], ["C", 0.6667, 0.1667, 0.1245], ["C", 0.8333, 0.5, 0.1245], ["C", 0.0, 0.8333, 0.1245], ["C", 0.0, 0.3333, 0.1245], ["Si", 0.1667, 0.6667, 0.166], ["Si", 0.3333, 0.0, 0.166], ["Si", 0.1667, 0.1667, 0.166], ["Si", 0.3333, 0.5, 0.166], ["Si", 0.5, 0.8333, 0.166], ["Si", 0.5, 0.3333, 0.166], ["Si", 0.6667, 0.6667, 0.166], ["Si", 0.8333, 0.0, 0.166], ["Si", 0.6667, 0.1667, 0.166], ["Si", 0.8333, 0.5, 0.166], ["Si", 0.0, 0.8333, 0.166], ["Si", 0.0, 0.3333, 0.166], ["C", 1.0, 0.5, 0.1797], ["C", 0.1667, 0.8333, 0.1797], ["C", 0.0, 0.0, 0.1797], ["C", 0.1667, 0.3333, 0.1797], ["C", 0.3333, 0.6667, 0.1797], ["C", 0.3333, 0.1667, 0.1797], ["C", 0.5, 0.5, 0.1797], ["C", 0.6667, 0.8333, 0.1797], ["C", 0.5, 1.0, 0.1797], ["C", 0.6667, 0.3333, 0.1797], ["C", 0.8333, 0.6667, 0.1797], ["C", 0.8333, 0.1667, 0.1797], ["Si", 1.0, 0.5, 0.2213], ["Si", 0.1667, 0.8333, 0.2213], ["Si", 0.0, 0.0, 0.2213], ["Si", 0.1667, 0.3333, 0.2213], ["Si", 0.3333, 0.6667, 0.2213], ["Si", 0.3333, 0.1667, 0.2213], ["Si", 0.5, 0.5, 0.2213], ["Si", 0.6667, 0.8333, 0.2213], ["Si", 0.5, 1.0, 0.2213], ["Si", 0.6667, 0.3333, 0.2213], ["Si", 0.8333, 0.6667, 0.2213], ["Si", 0.8333, 0.1667, 0.2213], ["C", 0.1667, 0.6667, 0.2352], ["C", 0.3333, 0.0, 0.2352], ["C", 0.1667, 0.1667, 0.2352], ["C", 0.3333, 0.5, 0.2352], ["C", 0.5, 0.8333, 0.2352], ["C", 0.5, 0.3333, 0.2352], ["C", 0.6667, 0.6667, 0.2352], ["C", 0.8333, 0.0, 0.2352], ["C", 0.6667, 0.1667, 0.2352], ["C", 0.8333, 0.5, 0.2352], ["C", 0.0, 0.8333, 0.2352], ["C", 0.0, 0.3333, 0.2352], ["H", 0.1667, 0.6667, 0.2587], ["H", 0.3333, 0.0, 0.2587], ["H", 0.1667, 0.1667, 0.2587], ["H", 0.3333, 0.5, 0.2587], ["H", 0.5, 0.8333, 0.2587], ["H", 0.5, 0.3333, 0.2587], ["H", 0.6667, 0.6667, 0.2587], ["H", 0.8333, 0.0, 0.2587], ["H", 0.6667, 0.1667, 0.2587], ["H", 0.8333, 0.5, 0.2587], ["H", 0.0, 0.8333, 0.2587], ["H", 0.0, 0.3333, 0.2587], ["O", 0.3367, 0.6601, 0.6373], ["Ti", 0.9549, 0.938, 0.8821], ["O", 0.8369, 0.1827, 0.6381], ["Ti", 0.9238, 0.2018, 0.7254], ["O", 0.7699, 0.5279, 0.7302], ["Ca", 0.7383, 0.9811, 0.6675], ["O", 0.1117, 0.9731, 0.9106], ["O", 0.7421, 0.4974, 0.8036], ["O", 0.6687, 0.3151, 0.9639], ["O", 0.5404, 0.7173, 0.9148], ["O", 0.5618, 0.5202, 0.692], ["O", 0.759, 0.7885, 0.6884], ["Ti", 0.4115, 0.9191, 0.8261], ["O", 0.6201, 0.3133, 0.8555], ["O", 0.3321, 0.1699, 0.6403], ["O", 0.0449, 0.1415, 0.873], ["Ti", 0.209, 0.3098, 0.8584], ["Ti", 0.6708, 0.653, 0.6594], ["O", 0.9888, 0.5285, 0.8589], ["O", 0.3295, 0.7435, 0.7979], ["O", 0.3392, 0.6907, 0.9646], ["Ti", 0.2863, 0.3631, 0.7433], ["O", 0.2738, 0.3358, 0.7057], ["O", 0.1226, 0.5088, 0.9112], ["O", 0.5275, 0.2173, 0.7173], ["Ti", 0.5325, 0.3916, 0.8824], ["O", 0.7608, 0.1595, 0.8512], ["O", 0.9793, 0.3974, 0.6993], ["Ca", 0.1848, 0.2137, 0.9323], ["O", 0.645, 0.5256, 0.9086], ["O", 0.0877, 0.3387, 0.7457], ["O", 0.4904, 0.4486, 0.7521], ["O", 0.6755, 0.34, 0.6384], ["Ti", 0.2114, 0.0053, 0.7437], ["Ca", 0.5041, 0.3416, 0.8102], ["O", 0.8254, 0.6847, 0.9635], ["O", 0.1564, 0.8236, 0.9628], ["O", 0.5246, 0.5247, 0.9633], ["Ti", 0.9801, 0.3336, 0.6599], ["O", 0.1369, 0.6671, 0.7439], ["Ca", 0.6204, 0.7105, 0.7346], ["Ti", 0.9923, 0.8359, 0.939], ["O", 0.8221, 0.6605, 0.6386], ["O", 0.8417, 0.8119, 0.915], ["O", 0.5335, 0.8684, 0.7475], ["O", 0.999, 0.4833, 0.6384], ["Ti", 0.3424, 0.756, 0.7592], ["O", 0.2349, 0.4978, 0.8466], ["Ti", 0.5899, 0.4156, 0.7219], ["Ti", 0.7079, 0.1978, 0.9414], ["Ti", 0.9605, 0.4993, 0.8984], ["O", 0.7685, 0.759, 0.7756], ["O", 0.4653, 0.9958, 0.8642], ["Ti", 0.1436, 0.5268, 0.7231], ["O", 0.0308, 0.5275, 0.8018], ["O", 0.3362, 0.805, 0.9185], ["O", 0.7584, 0.876, 0.8651], ["Ca", 0.5202, 0.1774, 0.6653], ["O", 0.9483, 0.1572, 0.6878], ["O", 0.0675, 0.9028, 0.7736], ["O", 0.0085, 0.9867, 0.9635], ["O", 0.1434, 0.3301, 0.6409], ["Ca", 0.7634, 0.6816, 0.8296], ["O", 0.8949, 0.0181, 0.8096], ["O", 0.0104, 0.6679, 0.9184], ["O", 0.5093, 0.5083, 0.6368], ["O", 0.4119, 0.0667, 0.8088], ["O", 0.8303, 0.1733, 0.964], ["Ti", 0.6094, 0.1577, 0.8792], ["O", 0.9852, 0.8521, 0.8527], ["Ca", 0.1568, 0.1479, 0.6713], ["O", 0.2525, 0.1833, 0.7575], ["O", 0.9001, 0.0284, 0.742], ["Ca", 0.4844, 0.6806, 0.8668], ["Ca", 0.1727, 0.9972, 0.8229], ["O", 0.2653, 0.6238, 0.6949], ["Ti", 0.1692, 0.6508, 0.9403], ["O", 0.2706, 0.2418, 0.8303], ["Ca", 0.9138, 0.6186, 0.7692], ["Ti", 0.7564, 0.9976, 0.8379], ["Ti", 0.5537, 0.0508, 0.7294], ["Ca", 0.3445, 0.5007, 0.6674], ["O", 0.8003, 0.3154, 0.9078], ["O", 0.0274, 0.5215, 0.9653], ["O", 0.9885, 0.9864, 0.6406], ["Ti", 0.1499, 0.6055, 0.8308], ["O", 0.5483, 0.9903, 0.6937], ["O", 0.6517, 0.797, 0.6372], ["O", 0.3338, 0.345, 0.889], ["O", 0.6164, 0.0332, 0.9143], ["O", 0.1485, 0.9751, 0.7069], ["O", 0.5174, 0.0086, 0.9639], ["Ca", 0.3433, 0.0196, 0.9295], ["Ti", 0.9089, 0.9399, 0.7747], ["O", 0.5089, 0.9958, 0.6377], ["O", 0.3523, 0.9519, 0.7466], ["Ti", 0.5071, 0.8471, 0.936], ["O", 0.326, 0.5749, 0.7476], ["O", 0.3244, 0.163, 0.9624], ["Ti", 0.6532, 0.6564, 0.9372], ["O", 0.504, 0.2158, 0.9033], ["O", 0.7487, 0.1716, 0.7379], ["O", 0.2192, 0.8042, 0.8384], ["O", 0.5496, 0.5198, 0.8507], ["Ca", 0.3353, 0.8201, 0.6658], ["O", 0.572, 0.8766, 0.8269], ["Ca", 0.9935, 0.8143, 0.6707], ["O", 0.1657, 0.3423, 0.9643], ["O", 0.6488, 0.823, 0.9634], ["O", 0.1604, 0.8265, 0.6398], ["Ca", 0.8226, 0.3711, 0.8264]]}, "definitions": "The barrier for holes is the channel's valence edge less the insulator's, and that for electrons is the insulator's conduction edge less the channel's. By our own rule, the glass's valence edge passes over one filled level for every 20 anions, which in oxides usually puts it 0.2 to 0.7 eV under the highest, and with nitrogen can put it further. Its conduction edge passes over up to as many empty levels that are spread over fewer than ten atoms.", "run_times": ["r²SCAN and HSE06 on the channel's crystal (8 atoms): 8 s on 16 vCPUs (Intel Xeon).", "melt, quench and vibrations of the glass with PET-MAD, 6 runs (104 atoms): 1,650 to 1,858 s each on 4 vCPUs (AMD EPYC).", "r²SCAN relaxation of the glass in the DFT code, 6 runs (104 atoms): 216 to 1,390 s each on 16 vCPUs (AMD EPYC, Intel Xeon).", "levels of the glass in the DFT code, once with HSE06 and twice with dielectric-dependent PBE0, 6 runs (104 atoms): 281 to 527 s each on 16 vCPUs (AMD EPYC, Intel Xeon).", "melt and quench of the insulator on the channel with PET-MAD, 10 runs (279 atoms): 1,044 to 2,653 s each on 16 vCPUs (AMD EPYC, Intel Xeon).", "r²SCAN relaxation of the stack in the DFT code, 10 runs (375 atoms): 287 to 959 s each on 16 vCPUs (Intel Xeon)."]}